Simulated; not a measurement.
{"formula": "Ba3Mn2MoO9", "space_group": "P-3m1", "property": "magnetocrystalline anisotropy and orbital moments", "method": {"name": "r²SCAN with spin–orbit coupling, by second variation with a local stand-in for r²SCAN's exchange–correlation kernel in the spins' response", "program": "dft", "known_error": "On 20 ferromagnetic metals in our tests, given their measured structures and orders, it had the measured easy direction for 15 and the anisotropy constant within a factor of two for 10, but another order can reverse its sign."}, "notes": ["These values belong to the calculated collinear order, which may well not be the real one, and another order would have others.", "The finest k-mesh has 1,944 points, with 114 empty bands and a smearing of 0.1 eV.", "The remaining notes are on the crystal's structure and ground state.", "r²SCAN+U can choose the wrong magnetic order, or give one to a crystal that really has none."], "caution": "The crystal's structure or ground state is in some doubt; see the notes after the results.", "values": {"anisotropy_constant_MJ_per_m3": null}, "structure": {"cell": {"a": 5.696, "c": 7.006}, "sites": [["Ba", "1a", 0, 0, 0], ["Ba", "2d", "1/3", "2/3", 0.3255], ["Mn", "2d", "1/3", "2/3", 0.8449], ["Mo", "1b", 0, 0, 0.5], ["O", "3e", 0.5, 0, 0], ["O", "6i", 0.1599, 0.8401, 0.6581]], "relaxed_in": "r²SCAN+U (U = 1.7 eV on Mn and 2.7 eV on Mo)", "starting_structure": "a calculated one from the Alexandria database"}, "ground_state": {"method": "r²SCAN+U", "program": "dft", "energy_above_hull_meV_per_atom": 8, "magnetic_order": "ferromagnetic", "kind_of_order_is_decided_in_this_method": false}, "notes_on_the_results": {"notes": ["None of the figures below is given as a value, since it is an oxide or a halide that comes out as a metal, which is often false and then spoils the anisotropy.", "Spin–orbit coupling is added to the collinear state by second variation. In r²SCAN the spin moments within atomic spheres are Mn 3.41, Mo 0.04 μB. This calculation leaves out the U, so its moments and gap differ from the ground state's. The net spin moment gives μ₀M = 0.47 T.", "The easy axis comes out as c. Spins at right angles to it, along a, cost 0.0240 meV per magnetic atom more, so K = 0.0391 MJ/m³, to within about 0.0004 from the k-points and their smearing.", "Orbital moments within atomic spheres, in second variation, with the spins along c and then along a, and positive where parallel to the atom's spin: Mn −0.012 and −0.011; Mo −0.004 and −0.004 μB.", "The remaining notes are on the crystal's structure and ground state.", "The Mn ions lie on a symmetry axis and, by a rough count from the net moment, may have their d level partly filled, and no run started from a Jahn–Teller distortion that alternates from ion to ion. So r²SCAN+U could have missed a gap that needs such a distortion, or an order of the orbitals or charges.", "The crystal comes out as a metal with its U, which suits insulators: a U favours moments, and an order of charges or orbitals that would open a gap can be missed."]}, "run_times": {"this_property": ["r²SCAN single point with force-theorem magnetic anisotropy, 2 runs (15 atoms, 243 k-points, spin-polarised): 35 s and 93 s (1,944-point k-mesh for the non-self-consistent bands) on 16 vCPUs (AMD EPYC).", "pymatgen, Ewald sums of magnetic dipoles: 1 s on 4 vCPUs (AMD EPYC).", "Together these used 34 vCPU-minutes."]}}